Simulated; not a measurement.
{"formula": "BaMgTe2", "space_group": "Pnma", "property": "infrared spectrum", "method": {"name": "r²SCAN+rVV10, from the harmonic vibrations at Γ and the Born charges, with the response to a field in r²SCAN", "program": "dft", "known_error": "In our tests of r²SCAN on 200 measured infrared and Raman lines of 41 crystals, half of the frequencies were within 1.6% and nine in ten within 7%, soft ones worst, but no intensity was compared with a measurement."}, "notes": ["By symmetry, the optical modes are 8Ag + 4B1g + 8B2g + 4B3g, seen in Raman spectra alone; 7B1u + 3B2u + 7B3u, seen in infrared spectra alone; and 4Au, seen in neither.", "Only a few kinds of bond are examined in naming a mode's motion, so it may also stretch others.", "The lines are at their harmonic, transverse frequencies. Stability away from Γ wasn't calculated. Intensities are areas, averaged over directions and for a mole of the formula as it's written. A relative one has the largest as 100, and is null where symmetry forbids the line. Brackets give the direction of the field that is absorbed. Only the main shares of the kinetic energy are given.", "The values leave out spin–orbit coupling.", "The remaining notes are on the crystal's structure and ground state.", "The gap in r²SCAN+rVV10 is typically 20 to 30% too narrow, by our tests.", "With spin–orbit coupling a gap in r²SCAN+rVV10 is usually too narrow, so it needn't be nearer the real one than the gap without."], "values": {"infrared_active_lines": 17, "strongest_line_cm-1": 211, "its_intensity_km_per_mol": 202, "total_intensity_km_per_mol": 1051, "highest_polar_longitudinal_frequency_cm-1": 290, "lines": [{"frequency_cm-1": 33, "symmetry": "Ag", "relative_intensity": null, "raman_active": true, "kinetic_energy": "Ba 54%, Te 43%"}, {"frequency_cm-1": 36, "symmetry": "B1g", "relative_intensity": null, "raman_active": true, "kinetic_energy": "Ba 50%, Te 50%"}, {"frequency_cm-1": 44, "symmetry": "B1u (∥ c)", "relative_intensity": 0, "raman_active": false, "kinetic_energy": "Te 84%"}, {"frequency_cm-1": 47, "symmetry": "B2g", "relative_intensity": null, "raman_active": true, "kinetic_energy": "Ba 57%, Te 35%"}, {"frequency_cm-1": 49, "symmetry": "B3u (∥ a)", "relative_intensity": 19, "raman_active": false, "kinetic_energy": "Te 73%, Ba 25%"}, {"frequency_cm-1": 49, "symmetry": "Au", "relative_intensity": null, "raman_active": false, "kinetic_energy": "Te 77%"}, {"frequency_cm-1": 53, "symmetry": "Ag", "relative_intensity": null, "raman_active": true, "kinetic_energy": "Te 83%"}, {"frequency_cm-1": 57, "symmetry": "B1u (∥ c)", "relative_intensity": 34, "raman_active": false, "kinetic_energy": "Mg 49%, Ba 34%, Te 17%", "motion": "stretches Mg–Te"}, {"frequency_cm-1": 58, "symmetry": "B3u (∥ a)", "relative_intensity": 20, "raman_active": false, "kinetic_energy": "Ba 67%, Te 21%"}, {"frequency_cm-1": 60, "symmetry": "B2u (∥ b)", "relative_intensity": 2, "raman_active": false, "kinetic_energy": "Te 74%, Ba 17%"}, {"frequency_cm-1": 62, "symmetry": "Ag", "relative_intensity": null, "raman_active": true, "kinetic_energy": "Ba 54%, Mg 40%", "motion": "stretches Mg–Te"}, {"frequency_cm-1": 68, "symmetry": "B1g", "relative_intensity": null, "raman_active": true, "kinetic_energy": "Te 85%"}, {"frequency_cm-1": 69, "symmetry": "B3g", "relative_intensity": null, "raman_active": true, "kinetic_energy": "Te 56%, Ba 37%"}, {"frequency_cm-1": 73, "symmetry": "B3u (∥ a)", "relative_intensity": 13, "raman_active": false, "kinetic_energy": "Te 75%, Mg 21%"}, {"frequency_cm-1": 73, "symmetry": "B1u (∥ c)", "relative_intensity": 22, "raman_active": false, "kinetic_energy": "Ba 58%, Te 39%"}, {"frequency_cm-1": 75, "symmetry": "B2g", "relative_intensity": null, "raman_active": true, "kinetic_energy": "Te 47%, Ba 39%"}, {"frequency_cm-1": 75, "symmetry": "Ag", "relative_intensity": null, "raman_active": true, "kinetic_energy": "Te 87%"}, {"frequency_cm-1": 77, "symmetry": "B3g", "relative_intensity": null, "raman_active": true, "kinetic_energy": "Te 98%"}, {"frequency_cm-1": 77, "symmetry": "Au", "relative_intensity": null, "raman_active": false, "kinetic_energy": "Te 95%"}, {"frequency_cm-1": 77, "symmetry": "B2g", "relative_intensity": null, "raman_active": true, "kinetic_energy": "Te 52%, Ba 37%"}, {"frequency_cm-1": 82, "symmetry": "Au", "relative_intensity": null, "raman_active": false, "kinetic_energy": "Ba 84%"}, {"frequency_cm-1": 84, "symmetry": "B3g", "relative_intensity": null, "raman_active": true, "kinetic_energy": "Ba 62%, Te 34%"}, {"frequency_cm-1": 87, "symmetry": "B2g", "relative_intensity": null, "raman_active": true, "kinetic_energy": "Te 92%"}, {"frequency_cm-1": 95, "symmetry": "B3u (∥ a)", "relative_intensity": 0, "raman_active": false, "kinetic_energy": "Te 84%"}, {"frequency_cm-1": 97, "symmetry": "B2g", "relative_intensity": null, "raman_active": true, "kinetic_energy": "Te 44%, Ba 30%, Mg 27%"}, {"frequency_cm-1": 98, "symmetry": "Ag", "relative_intensity": null, "raman_active": true, "kinetic_energy": "Te 93%"}, {"frequency_cm-1": 106, "symmetry": "B2u (∥ b)", "relative_intensity": 44, "raman_active": false, "kinetic_energy": "Ba 50%, Te 50%"}, {"frequency_cm-1": 106, "symmetry": "B1u (∥ c)", "relative_intensity": 49, "raman_active": false, "kinetic_energy": "Ba 38%, Te 35%, Mg 26%"}, {"frequency_cm-1": 107, "symmetry": "B3u (∥ a)", "relative_intensity": 61, "raman_active": false, "kinetic_energy": "Te 63%, Ba 35%"}, {"frequency_cm-1": 108, "symmetry": "B1g", "relative_intensity": null, "raman_active": true, "kinetic_energy": "Te 51%, Ba 49%"}, {"frequency_cm-1": 109, "symmetry": "Ag", "relative_intensity": null, "raman_active": true, "kinetic_energy": "Te 56%, Ba 38%"}, {"frequency_cm-1": 118, "symmetry": "B1u (∥ c)", "relative_intensity": 32, "raman_active": false, "kinetic_energy": "Te 76%, Ba 18%"}, {"frequency_cm-1": 118, "symmetry": "Ag", "relative_intensity": null, "raman_active": true, "kinetic_energy": "Mg 41%, Ba 32%, Te 27%", "motion": "stretches Mg–Te"}, {"frequency_cm-1": 128, "symmetry": "B2g", "relative_intensity": null, "raman_active": true, "kinetic_energy": "Te 84%"}, {"frequency_cm-1": 129, "symmetry": "B1u (∥ c)", "relative_intensity": 0, "raman_active": false, "kinetic_energy": "Te 80%"}, {"frequency_cm-1": 134, "symmetry": "B2g", "relative_intensity": null, "raman_active": true, "kinetic_energy": "Te 38%, Mg 31%, Ba 31%", "motion": "stretches Mg–Te"}, {"frequency_cm-1": 136, "symmetry": "B3u (∥ a)", "relative_intensity": 41, "raman_active": false, "kinetic_energy": "Mg 53%, Ba 30%, Te 17%", "motion": "stretches Mg–Te"}, {"frequency_cm-1": 210, "symmetry": "B1g", "relative_intensity": null, "raman_active": true, "kinetic_energy": "Mg 85%", "motion": "stretches Mg–Te"}, {"frequency_cm-1": 211, "symmetry": "B2u (∥ b)", "relative_intensity": 100, "raman_active": false, "kinetic_energy": "Mg 84%, Te 16%", "motion": "stretches Mg–Te"}, {"frequency_cm-1": 213, "symmetry": "B3g", "relative_intensity": null, "raman_active": true, "kinetic_energy": "Mg 87%", "motion": "stretches Mg–Te"}, {"frequency_cm-1": 215, "symmetry": "Au", "relative_intensity": null, "raman_active": false, "kinetic_energy": "Mg 86%", "motion": "stretches Mg–Te"}, {"frequency_cm-1": 273, "symmetry": "Ag", "relative_intensity": null, "raman_active": true, "kinetic_energy": "Mg 94%", "motion": "stretches Mg–Te"}, {"frequency_cm-1": 275, "symmetry": "B3u (∥ a)", "relative_intensity": 33, "raman_active": false, "kinetic_energy": "Mg 92%", "motion": "stretches Mg–Te"}, {"frequency_cm-1": 277, "symmetry": "B1u (∥ c)", "relative_intensity": 48, "raman_active": false, "kinetic_energy": "Mg 91%", "motion": "stretches Mg–Te"}, {"frequency_cm-1": 282, "symmetry": "B2g", "relative_intensity": null, "raman_active": true, "kinetic_energy": "Mg 91%", "motion": "stretches Mg–Te"}]}, "structure": {"cell": {"a": 8.009, "b": 4.632, "c": 14.987}, "sites": [["Ba", "4c", 0.1248, 0.25, 0.1408], ["Mg", "4c", 0.4112, 0.25, 0.8927], ["Te", "4c", 0.1259, 0.25, 0.7535], ["Te", "4c", 0.2201, 0.25, 0.4765]], "relaxed_in": "r²SCAN+rVV10", "starting_structure": "a calculated one from the Alexandria database"}, "ground_state": {"method": "r²SCAN+rVV10", "program": "dft", "energy_above_hull_meV_per_atom": 37, "magnetic_order": "none"}, "notes_on_the_results": {"notes": ["The Born charges, as means over directions and each element's atoms, are 2.66 for Ba, 2.25 for Mg and −2.45 for Te."]}, "run_times": {"this_property": ["r²SCAN+rVV10 finite-difference Γ-point phonons with their ground state (16 atoms, 30 k-points): 72 s on 16 vCPUs (AMD EPYC).", "r²SCAN DFPT permittivity and Born charges with their ground state (16 atoms, 30 k-points, further k-points of its own for the field's response): 3.6 min on 4 vCPUs (AMD EPYC 9R45).", "Together these used 34 vCPU-minutes."]}}